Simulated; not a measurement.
{"formula": "Ca2IrPd3Sb4", "space_group": "P-4m2", "property": "plasma frequency and Fermi velocity", "method": {"name": "r²SCAN", "program": "The DFT code and BoltzTraP2 26.3.1", "known_error": "In our tests on 28 metals, its plasma frequencies missed the measured ones by 13% in the median and were mostly too high, most of all in the magnets Fe and FeSn, at 1.7 and 2.6 times the measured."}, "notes": ["BoltzTraP2 interpolated the bands from 1507 irreducible k-points. The sums over the Fermi surface are at 300 K, without spin–orbit coupling. The plasma frequency is Drude's, unscreened. All electrons are taken to have one mean free path λ, which isn't calculated. Correlations that make electrons heavier are left out."], "values": {"plasma_frequency_eV": 3.87, "rms_fermi_velocity_1e5_m_per_s": 4.58, "resistivity_times_mean_free_path_1e-16_ohm_m2": 17.5, "lowest_plasma_frequency_eV": 2.99, "highest_plasma_frequency_eV": 4.23, "resistivity_times_mean_free_path_along_best_axis_1e-16_ohm_m2": 14.6, "resistivity_times_mean_free_path_along_worst_axis_1e-16_ohm_m2": 29.0}, "structure": {"cell": {"a": 4.526, "c": 10.902}, "sites": [["Ca", "2g", 0, 0.5, 0.2355], ["Ir", "1a", 0, 0, 0], ["Pd", "1b", 0.5, 0.5, 0], ["Pd", "2g", 0, 0.5, 0.6365], ["Sb", "1c", 0.5, 0.5, 0.5], ["Sb", "1d", 0, 0, 0.5], ["Sb", "2g", 0, 0.5, 0.8729]], "relaxed_in": "r²SCAN", "starting_structure": "a calculated one from the Alexandria database"}, "ground_state": {"method": "r²SCAN", "program": "dft", "energy_above_hull_meV_per_atom": 109, "magnetic_order": "none"}, "notes_on_the_results": {"notes": ["The plasma frequency is 4.23 eV in the ab plane and 2.99 along c, with a root mean square of 3.87. On their own k-mesh, these sums have 0.61 states per eV and atom at the Fermi level.", "The resistivity times λ is 14.6 × 10⁻¹⁶ Ω m² in the ab plane and 29.0 along c, with a harmonic mean of 17.5."]}, "run_times": {"this_property": ["r²SCAN single point with band energies (10 atoms, 196 k-points, bands at 42 k-points): 34 s on 4 vCPUs (Intel Xeon).", "r²SCAN single point with band energies, 9 runs (10 atoms, 196 k-points): from 16 s (bands at 234 k-points) to 80 s (bands at 594 k-points) on 16 vCPUs, summing to 7.9 min.", "BoltzTraP2, band interpolation and Boltzmann transport, 5 runs (10 atoms): from 4 s (5 bands, 42 irreducible k-points) to 17 s (6 bands, 1,507 irreducible k-points) on 4 vCPUs (AMD EPYC), summing to 39 s.", "Together these used 2.2 vCPU-hours."]}}